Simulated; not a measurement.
{"material": "amorphous Ti₆₀Zr₄₀ oxide", "nominal_atomic_percent": {"O": 66.67, "Ti": 20.0, "Zr": 13.33}, "how_its_cells_were_made": "The learned potential PET-MAD-S 1.6 cooled 6 melts of about 100 atoms (starting temperature 3300 to 3900 K) at 73 to 85 K/ps, with its pressure corrected to DFT's, to 45% of their starting temperature, and then to 300 K in a few ps. VASP, in r²SCAN+rVV10 without spin, then relaxed each glass's atoms and volume at 0 K. Springs kept the hot anions from pairing. So fast a quench leaves more disorder than a real glass has, and the composition may really crystallise or unmix.", "cell": "Number 6 of 6. One cell's values scatter about the glass's.", "atoms_in_the_cell": {"O": 66, "Ti": 20, "Zr": 13}, "structure": {"method": "A learned potential's quench, last relaxed in r²SCAN+rVV10 by our DFT code.", "cubic_cell_side_angstrom": 10.437, "positions_angstrom": {"O": [[8.05, 0.18, 9.46], [0.54, 8.65, 2.69], [4.46, 4.44, 9.87], [7.98, 1.9, 7.0], [10.32, 9.83, 8.84], [9.87, 6.64, 1.99], [2.75, 10.38, 6.49], [3.78, 0.62, 1.78], [4.46, 4.69, 4.09], [9.04, 4.19, 2.88], [3.46, 6.11, 1.2], [4.63, 6.94, 8.55], [0.08, 3.02, 4.46], [2.22, 8.36, 8.26], [10.4, 5.64, 6.02], [8.73, 8.21, 0.28], [7.68, 6.66, 8.65], [3.62, 9.91, 3.97], [6.37, 10.19, 1.05], [3.69, 9.66, 9.96], [7.16, 3.23, 9.13], [8.65, 4.93, 0.18], [3.02, 3.35, 7.95], [5.57, 2.59, 6.73], [5.4, 7.79, 0.69], [1.81, 1.8, 3.24], [4.91, 7.44, 3.45], [5.22, 0.12, 6.42], [5.84, 5.18, 7.33], [6.28, 4.81, 1.6], [0.64, 2.98, 6.79], [7.2, 7.76, 2.42], [2.32, 4.09, 2.71], [2.12, 1.01, 8.6], [0.27, 4.34, 9.2], [6.86, 5.87, 3.93], [2.95, 2.25, 5.49], [6.33, 10.07, 3.71], [6.33, 8.85, 8.56], [7.81, 3.87, 5.44], [2.44, 5.89, 8.8], [0.99, 5.04, 1.09], [2.19, 6.33, 4.02], [5.52, 7.88, 5.84], [0.58, 0.09, 4.34], [8.97, 10.3, 1.85], [1.32, 7.48, 0.2], [4.63, 1.68, 9.49], [0.43, 8.47, 6.34], [5.7, 2.32, 4.05], [8.22, 9.97, 6.3], [0.08, 0.57, 6.58], [2.99, 8.52, 1.86], [2.12, 2.82, 0.02], [8.74, 8.47, 4.16], [7.79, 7.1, 6.15], [10.33, 6.89, 8.33], [3.2, 5.49, 6.41], [9.75, 2.45, 0.83], [2.96, 7.87, 5.81], [8.16, 1.51, 3.99], [7.02, 2.32, 1.68], [1.37, 0.29, 0.8], [4.26, 3.11, 1.6], [8.77, 4.43, 7.64], [9.97, 1.9, 8.9]], "Ti": [[6.21, 7.29, 7.62], [1.34, 2.92, 8.7], [3.18, 0.85, 10.44], [5.79, 6.5, 2.01], [2.96, 4.31, 0.91], [4.04, 9.28, 5.6], [9.01, 3.53, 9.65], [8.92, 0.55, 7.74], [9.77, 3.96, 5.93], [1.16, 1.73, 5.24], [6.94, 7.56, 4.45], [3.79, 6.23, 4.76], [3.97, 5.08, 8.16], [7.45, 0.71, 2.53], [7.14, 9.1, 10.15], [9.1, 8.23, 2.24], [8.9, 6.33, 7.37], [6.93, 3.73, 7.19], [9.81, 9.49, 5.32], [1.33, 9.83, 7.71]], "Zr": [[10.14, 6.28, 10.29], [0.33, 3.4, 2.34], [5.75, 3.06, 0.18], [7.2, 3.84, 3.35], [9.93, 0.5, 0.11], [6.71, 1.15, 5.46], [3.72, 2.83, 3.6], [1.59, 6.9, 2.2], [3.88, 1.52, 7.35], [1.64, 6.77, 7.02], [4.89, 9.34, 2.24], [3.3, 7.66, 10.05], [1.9, 10.18, 2.72]]}}, "density": {"method": "The volume that VASP's r²SCAN+rVV10 gave after the learned potential's quench.", "known_error": "It was 4% from the measured density (root mean square) in 45 oxide glasses and dense films.", "g_per_cm3": 4.67}, "thermal_conductivity": {"method": "Calculated by the harmonic theory of Allen and Feldman, in r²SCAN+rVV10 without spin, by our plane-wave PAW DFT code. That relaxed the cell's atoms again at its volume, to 0.003 eV/Å, and found its force constants by perturbation theory, at 500 eV and Γ. They were interpolated to 4×4×4 wavevectors, with the long-ranged forces of the Born charges. A mode's diffusivity sums its couplings to the others by the heat flux, and we gave that sum's delta function a Gaussian's standard deviation of 1.2 meV, which is four spacings of the lower half of the modes. The modes have Bose–Einstein statistics, and the structure is frozen at every temperature. Anharmonicity, the long free paths of sound waves, any electrons' heat and a film's interfaces are left out.", "known_error": "It usually reads low, and it failed its check on films. For about 55 bulk oxide glasses at room temperature, it gave a median 0.8 of the measured value, and 0.65 to 1.1 for eight in ten. About a quarter of those were measured as diffusivities, which we multiplied by our own heat capacities. For 19 oxide and nitride films the median was 0.8 too, but that range was 0.5 to 1.6, and it predicted the changes between one laboratory's films no better than assuming none. In–Zn and In–Ga–Zn oxides read 0.45 to 0.75, and no oxide of Hf or Zr could be checked. Other temperatures are nearly unchecked, and the cold values can be much lower still, as Si₃N₄'s was at 100 K.", "at_300_k_w_per_m_k": 1.09, "along_x_y_and_z_at_300_k_w_per_m_k": [1.09, 1.06, 1.13], "by_temperature_w_per_m_k": {"100 K": 0.48, "150 K": 0.711, "200 K": 0.883, "250 K": 1.0, "300 K": 1.09, "400 K": 1.2, "500 K": 1.26, "600 K": 1.3}}, "dielectric_response": {"method": "Perturbation theory in r²SCAN+rVV10 by our DFT code, on a shifted 2×2×2 mesh, with the ions' part from the harmonic modes at Γ. One soft mode can dominate that part in a cell.", "known_error": "These weren't themselves checked against measurements. In 356 oxide cells both constants were a median 2% above those of a method in VASP, whose static constant erred by about 25% against measured oxides. That one was 1.6 to 1.8 times too high for five of nine films with much La or Zr, and only 0.4 to 0.6 of the four highest measured constants, those of Nb₂O₅, SrTa₂O₆, LaLuO₃ and a bismuth borate.", "electronic_dielectric_constant": 5.32, "static_dielectric_constant": 29.3, "mean_born_charges_e": {"O": -2.61, "Ti": 5.01, "Zr": 5.54}}, "run_times": ["r²SCAN+rVV10 relaxation, perturbation theory with a field and Allen–Feldman sums in our DFT code (99 atoms): 493 s on 16 vCPUs (AMD EPYC)."]}